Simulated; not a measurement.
{"formula": "C2H5N9Te", "space_group": "P2_1/c", "property": "orbital make-up of the electronic states", "method": {"name": "r²SCAN+rVV10, with Löwdin's projections of the states", "program": "our DFT code", "known_error": "In our tests on 61 crystals, our DFT code and VASP agreed within 0.05 eV on a centre and 1 point on a share nine times in ten, but another choice of orbitals often changes a share by 10 to 60% of itself, and typically moves a centre by 0.1 eV, or by 0.3 for an early metal's d and 0.7 for a metal's p."}, "notes": ["Our DFT code projects the states on free atoms' orbitals, made orthogonal by Löwdin's method, and our own script averages over energy, so counts and shares are approximate.", "A shell's centre is the mean energy of the middle 80% of its filled states, over all its element's atoms, and its marks are the means around their 10% and 90% points. Its count includes its share of the bonds, so a formally empty shell has one too.", "Energies are from the valence-band top, and states are counted down to −12 eV, or −17 for Te 5s. A shell may have gaps between its marks, so its centre is a mean and needn't be a level. Weight in a distant band can pull a mark far out, and the centre too.", "The shares of the highest filled and the lowest empty state are means over any states that are degenerate with them. Those within 0.3 eV can differ, since a flatter band nearby can outweigh that state.", "The rest of the states lies in shells that aren't named, such as most elements' outer s, or in no orbital, as between the atoms.", "These states are calculated without spin–orbit coupling, which would split Te 5p.", "The remaining notes are on the crystal's structure and ground state.", "In a crystal of molecules, the gap in r²SCAN+rVV10 was typically 35 to 45% narrower than by G₀W₀ in our tests."], "caution": "Some of these results are doubtful; see the notes after them.", "structure": {"cell": {"a": 8.373, "b": 7.786, "c": 14.79, "beta": 122.99}, "sites": [["C", "4e", 0.1598, 0.2264, 0.2309], ["C", "4e", 0.2073, 0.1048, 0.7], ["H", "4e", 0.0405, 0.2515, 0.7402], ["H", "4e", 0.1168, 0.1284, 0.1692], ["H", "4e", 0.0915, 0.0552, 0.6226], ["H", "4e", 0.2788, 0.1798, 0.3081], ["H", "4e", 0.252, 0.007, 0.7622], ["N", "4e", 0.0758, 0.6831, 0.5429], ["N", "4e", 0.2376, 0.0531, 0.5068], ["N", "4e", 0.23, 0.7201, 0.6047], ["N", "4e", 0.2905, 0.551, 0.9682], ["N", "4e", 0.2878, 0.0644, 0.948], ["N", "4e", 0.3302, 0.6517, 0.927], ["N", "4e", 0.3388, 0.1042, 0.0332], ["N", "4e", 0.3941, 0.1332, 0.1272], ["N", "4e", 0.3939, 0.7339, 0.167], ["Te", "4e", 0.4407, 0.1109, 0.6786]], "relaxed_in": "r²SCAN+rVV10", "starting_structure": "a measured one from the Crystallography Open Database"}, "values": {"filled_shells": {"C 2p": {"electrons_per_atom": 3.2, "centre_eV": -4.43, "lower_mark_eV": -7.2, "upper_mark_eV": -2.5}, "H 1s": {"electrons_per_atom": 0.7, "centre_eV": -5.01, "lower_mark_eV": -10.2, "upper_mark_eV": -2.7}, "N 2p": {"electrons_per_atom": 3.1, "centre_eV": -4.75, "lower_mark_eV": -7.9, "upper_mark_eV": -0.7}, "Te 5s": {"electrons_per_atom": 1.7, "centre_eV": -10.45, "lower_mark_eV": -14.4, "upper_mark_eV": -2.9}, "Te 5p": {"electrons_per_atom": 2.5, "centre_eV": -4.75, "lower_mark_eV": -9.1, "upper_mark_eV": -1.3}}, "shares_within_0.3_eV_of_the_valence_band_top_percent": {"N 2p": 77, "Te 5p": 10, "Te 5s": 7, "C 2p": 2, "H 1s": 1, "the rest": 2}, "shares_within_0.3_eV_of_the_conduction_band_bottom_percent": {"N 2p": 54, "Te 5p": 36, "Te 5s": 1, "H 1s": 1, "C 2p": 1, "the rest": 8}, "shares_of_the_highest_filled_state_percent": {"N 2p": 75, "Te 5p": 11, "Te 5s": 7, "C 2p": 4, "H 1s": 1, "the rest": 2}, "shares_of_the_lowest_empty_state_percent": {"N 2p": 57, "Te 5p": 34, "Te 5s": 1, "H 1s": 1, "C 2p": 1, "the rest": 7}}, "ground_state": {"method": "r²SCAN+rVV10", "program": "our DFT code", "energy_above_hull_meV_per_atom": 520, "magnetic_order": "none"}, "notes_on_the_results": {"notes": ["What a shell has below the lowest energy that is counted, as in the 2s bands of N, O and F, is left out, so its count can be short. That limit may run through a band here, so the marks and centres of H 1s may depend on it."]}, "run_times": {"this_property": ["Our DFT code, r²SCAN+rVV10 single point with density of states (68 atoms, 36 k-points, 245-point k-mesh for the density of states): 3.8 min on 16 vCPUs (Intel Xeon)."]}}